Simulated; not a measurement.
{"formula": "Zn4TlP3", "space_group": "R-3m", "property": "electric field gradients and quadrupole couplings", "method": {"name": "r²SCAN", "program": "dft", "known_error": "In our tests on 74 crystals, 83 quadrupole couplings of various elements lay typically 10% from the measured ones, and within 25% four times in five, though small ones can be far off."}, "notes": ["The gradients are for atoms at rest. Vzz is the tensor's principal value of largest size. A coupling is the size of eQVzz/h, for the isotope's tabulated quadrupole moment Q (Stone, IAEA, INDC(NDS)-0833, 2021). A site's number counts its element's sites in the structure's order.", "Spin–orbit coupling is left out, which can move the gradients at and beside Tl. In our tests it moved some heavy elements' by next to nothing, and Bi's in Bi₂Se₃ by over half.", "We haven't compared a gradient at Tl with measurement, so the known error doesn't cover it."], "caution": "Some of these results are doubtful; see the notes after them.", "structure": {"cell": {"a": 4.002, "c": 34.676}, "sites": [["Zn", "6c", 0, 0, 0.1961], ["Zn", "6c", 0, 0, 0.4124], ["Tl", "3a", 0, 0, 0], ["P", "3b", 0, 0, 0.5], ["P", "6c", 0, 0, 0.2643]], "relaxed_in": "r²SCAN", "starting_structure": "a calculated one, made by putting other elements into a structure from the Materials Project or the Crystallography Open Database and relaxing it with the learned potential PET-OMat"}, "values": {"sites": {"Zn1": {"Vzz_1e21_V_per_m2": -3.67, "asymmetry": 0.0, "Vzz_axis": "along c (towards a neighbouring P)", "isotope": "67Zn", "quadrupole_coupling_size_MHz": 10.8, "highest_NQR_line_MHz": 3.25}, "Zn2": {"Vzz_1e21_V_per_m2": 12.1, "asymmetry": 0.0, "Vzz_axis": "along c", "isotope": "67Zn", "quadrupole_coupling_size_MHz": 35.7, "highest_NQR_line_MHz": 10.7}, "Tl": {"Vzz_1e21_V_per_m2": -6.48, "asymmetry": 0.0}, "P1": {"Vzz_1e21_V_per_m2": -2.57, "asymmetry": 0.0}, "P2": {"Vzz_1e21_V_per_m2": 2.03, "asymmetry": 0.0}}}, "ground_state": {"method": "r²SCAN", "program": "dft", "energy_above_hull_meV_per_atom": 37, "magnetic_order": "none"}, "notes_on_the_results": {"notes": ["At Tl, P1 and P2, a coarser mesh of k-points may change the gradient by up to a quarter, or by 0.04 × 10²¹ V/m² where it is small."]}, "run_times": {"this_property": ["r²SCAN single point with electric field gradients, 2 runs (8 atoms): 10 s (2,646 k-points) and 10 s (1,250 k-points) on 16 vCPUs."]}}